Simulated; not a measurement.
{"formula": "LaMnInSe3", "space_group": "Cmcm", "property": "Bader charges", "method": {"name": "r²SCAN+rVV10, with Bader's analysis of the density", "program": "our DFT code", "known_error": "In our tests on over 100 crystals, our DFT code's and VASP's mean charges of an element differed by 0.01 e in the median, and by about 0.3 e at most, in perchlorates, where our DFT code's match a calculation with all the electrons."}, "notes": ["A Bader charge is not an oxidation state: in a salt it's usually smaller, and in an alloy it also counts how the atoms share the space.", "Our own script averages the atoms' charges, and gives any maximum of the density on a bond between two like atoms of a non-metal or metalloid to those atoms.", "The remaining notes are on the crystal's structure and ground state.", "Without a U, the gap in r²SCAN+rVV10 of a compound with moments on an open d shell can be several times too narrow.", "r²SCAN+rVV10 can choose the wrong magnetic order, or give one to a crystal that really has none."], "values": {"mean_charges_e": {"La": 1.82, "Mn": 1.01, "In": 0.65, "Se": -1.16}, "mean_basin_volumes_Å3": {"La": 22.0, "Mn": 14.2, "In": 30.1, "Se": 35.6}}, "structure": {"cell": {"a": 4.315, "b": 13.798, "c": 11.635}, "sites": [["La", "4a", 0, 0, 0], ["Mn", "4c", 0, 0.4606, 0.25], ["In", "4c", 0, 0.7517, 0.25], ["Se", "4c", 0, 0.0638, 0.25], ["Se", "8f", 0, 0.3616, 0.0713]], "relaxed_in": "r²SCAN+rVV10", "starting_structure": "a calculated one from the Open Quantum Materials Database"}, "ground_state": {"method": "r²SCAN+rVV10", "program": "our DFT code", "energy_above_hull_meV_per_atom": 118, "magnetic_order": "antiferromagnetic"}, "run_times": {"this_property": ["Our DFT code, r²SCAN+rVV10 single point with Bader charges (24 atoms, 60 k-points, spin-polarised): 79 s on 16 vCPUs (AMD EPYC)."]}}